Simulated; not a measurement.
{"film": "amorphous In–Ga–Zn oxide (In:Ga:Zn = 2:3:1)", "defect": "one added F", "series": "Added F atoms in amorphous In–Ga–Zn oxide (In:Ga:Zn = 2:3:1), from site to site", "method": "Plane-wave PAW DFT in our DFT code, at the one k-point (¼, ¼, ¼) and at the film's own fixed lattice. r²SCAN found the structures, with the middle of a smooth cutoff at 330 eV in the searches and then at 540 eV. HSE06, DD-PBE0 and HISS are single points at those structures, at 510 eV. DD-PBE0 has 1/ε∞ = 0.282 of exact exchange, by the film's calculated ε∞, and HISS is a double range-separated hybrid. An even number of electrons was relaxed without spin, and then tested for a lower magnetic state in r²SCAN, but not in the hybrids. \"HSE06, relaxed\" is no single point, but has each structure converged again in HSE06. At each charge DFT relaxed starting structures about the site. Where a first round of those gave a form of the wanted sort, with an even number of electrons, a learned potential proposed more. The lowest form of that sort was taken, which needn't be the lowest in the cell. Where hops were searched, it then settled, step by step, into any lower minimum that it reaches with its charge kept, either over less than 0.2 eV or, if that minimum is no hop away, by a way no higher than its lowest hop. The film wasn't annealed about it. Only the ion F⁻ was searched, between the film's atoms or in the place of an O that it pushes out. The first starts lay within about 3.5 Å of the chosen O, and were followed wherever they relaxed to. A formation energy has the Fermi level at the same method's conduction edge, counts F from ½F₂ at rest, and has Kumagai and Oba's correction for a charge's images. The edges are from a 2×2×2 mesh through Γ. Electrons that spread over more than a quarter of the atoms are the band's, and give no value. Atoms' charges and spins, lengths and harmonic wavenumbers are r²SCAN's, the last with all but the defect's own atoms held. A free energy adds the ideal gases, those atoms' modes and an O₂'s spin states, less the chosen O's three modes for each O of the film that those atoms include or replace, and no other change in the film's vibrations or edges. To see whether the glass itself had relaxed, each of r²SCAN's forms was undone and relaxed, which can miss a gain. A form one hop away wasn't, and may include one. It's the end of a hop that was recorded, and others may end lower. In, Ga and Zn count as bonded to O, F or N within 2.65, 2.35 and 2.5 Å, and to Cl within 0.35 more. Two anions are bonded within 2.1 Å, or 2.3 with Cl. A metal's count of O leaves out an added O₂. Its bond to O is broken or made if it passes that length by 0.15 Å on both sides. Coordinates are in Å from the middle of the defect's anions, or from the O that has most of a lone hole, as are a form's distances to the chosen site and to other forms. The film's change leaves out any atom that is added or taken out, with its bonds.", "film's_making": "The film is modelled by 8 cubic, periodic and stoichiometric cells of 174 atoms, with no surface and no hydrogen of their own. A learned potential cooled each from a melt, at 10 K/ps from 1,900 to 700 K, at no pressure. r²SCAN relaxed the cells to zero pressure, though a cube keeps a shear stress of about 1 GPa, and aged them: it put a vacancy (neutral, and +2) or a proton at each O, or a hydride beside each metal atom, relaxed, undid that and relaxed again, and kept any form that was over 0.04 eV lower with no O–O or metal–metal bond. A wider search can still find lower ones. A sputtered or ALD film isn't made so, and its structure may differ.", "known_errors": "At 30 sites of ten such defects in three compositions, r²SCAN's search was repeated with up to twice the starts and other random shakes. Of their 55 forms, 51 kept their energy within 0.05 eV. The other four differed by 0.3 to 0.5 eV (20 to 35% of r²SCAN's mean gap), two each way, so a search can miss a lower form. In cells four times as large, relaxed again in r²SCAN at the lower cutoff and with no new search, 55 formation energies moved by 0.13 eV, and 39 levels by 0.12 (root mean squares; both about 9% of that gap). Those of charged added O, of two holes and of two trapped electrons moved by up to 0.5. At the same structures, 16 r²SCAN levels differed in VASP by 0.04 eV, and 47 formation energies by 0.08 (root mean squares; 3 and 6% of that gap).", "lab_check": "No energy or level of this defect in an amorphous film was compared with a measurement, so those and their trends with composition are unchecked. In crystals, the enthalpies of making ZnF₂ and GaF₃ from their metals' oxides and F₂, with O₂ given off, were compared with measured ones, at 298 K and with r²SCAN's harmonic modes. HSE06's were 2.5% off (0.05 eV for each F; a root mean square), within our bar of 0.2 eV, r²SCAN's and DD-PBE0's 3%, and HISS's 6%. HSE06's gap of amorphous InGaZnO₄ is 21% under measured ones, and DD-PBE0's and HISS's are 8 to 9% over.", "cell": {"atoms": "In24 Ga36 Zn12 O102", "side_Å": 12.98, "film's_density_g/cm³": 5.81}, "site": "cell 7, site 124, an O that was chosen at random, apart from its cell's others", "cell's_gap_eV": {"r²SCAN": 1.61, "HSE06": 2.69, "DD-PBE0": 3.7, "HISS": 3.66, "HSE06, relaxed": 2.75}, "calculated_static_permittivity_in_the_correction": 12.9, "charges": [{"charge": "−1", "starting_structures": "45", "it_is": "a fluoride ion", "its_anions": [{"atom": "F", "its_metals_(and_how_many_O_each_has)": "Ga at 1.91 Å (4 O), Zn at 2.02 Å (3 O), Zn at 2.05 Å (4 O)", "Bader_charge_e": -0.8}], "from_the_chosen_site_Å": 3.6, "film's_change": {"furthest_move": "O by 2.85 Å", "move_over_0.5_Å": "2 O and 1 Ga", "bonds_broken": "1 In–O, 1 Ga–O and 2 Zn–O", "bonds_made": "1 In–O and 1 Ga–O"}, "atoms_within_3.5_Å_xyz": "F 0.00 0.00 0.00; Ga 0.42 -0.69 -1.73; Zn -0.47 1.95 0.21; Zn -0.59 -0.59 1.88; O -0.36 1.45 2.17; O 2.10 -1.38 -1.06; O -0.45 -2.33 -1.49; O 0.09 -2.46 1.35; O -2.16 1.74 -0.64; O 1.51 0.71 -2.38; O -1.00 0.04 -2.74; O -2.56 -0.51 2.02; O 0.94 3.18 -0.15; Ga -2.66 0.41 -1.95; In 2.21 -2.52 0.68; O -3.19 -1.09 -0.77; Ga 3.13 0.10 -1.50; In -1.66 -3.05 0.02", "its_own_atoms'_wavenumbers_cm⁻¹": [478, 336, 158], "formation_energy_eV": {"r²SCAN": -3.42, "HSE06": -3.34, "DD-PBE0": -3.82, "HISS": -3.95, "HSE06, relaxed": -3.38}, "of_which_the_images'_correction_in_r²SCAN_eV": 0.07, "to_add_for_a_free_energy_eV": {"against": "1 bar of F₂", "100 °C": 0.33}}], "notes": ["HSE06's relaxation of the perfect film moved an atom by 0.5 Å, so its formation energies may include a change of the film's own."], "note_on_the_runs": "A run of rough relaxations has up to four, with the time of all and the steps of the longest.", "run_times": ["rough r²SCAN relaxations of a search, in our DFT code, 13 runs (174 to 175 atoms): 103 to 2,311 s each on 4 vCPUs (AMD EPYC, Intel Xeon).", "relaxations with a learned potential, and not DFT (175 atoms): 7 s on one shared H100.", "r²SCAN relaxation and single point, in our DFT code (175 atoms): 171 s on 8 vCPUs (AMD EPYC).", "single points in HSE06, DD-PBE0, HISS, with the search for lower states, in our DFT code (175 atoms): 40 s on one H100.", "HSE06 relaxation and single point, in our DFT code (175 atoms): 23 s on one H100.", "r²SCAN force constants by finite differences, in our DFT code, 2 runs (174 to 175 atoms): 198 to 287 s each on 8 vCPUs (AMD EPYC).", "the molecule F₂ in each method, with its modes, in our DFT code (2 atoms): 118 s on 8 vCPUs (AMD EPYC).", "rough r²SCAN relaxations of a search, in our DFT code (174 atoms): 10 s on one H200.", "r²SCAN relaxation and single point, in our DFT code (174 atoms): 14 s on one H200.", "single points in HSE06, DD-PBE0, HISS, with the search for lower states, in our DFT code (174 atoms): 54 s on one H200.", "HSE06 relaxation and single point, in our DFT code (174 atoms): 26 s on one H200.", "single points in r²SCAN, HSE06, DD-PBE0, HISS, with the search for lower states, in our DFT code (174 atoms): 125 s on one H200.", "single points in HSE06, with the search for lower states, in our DFT code (174 atoms): 35 s on one H200."]}